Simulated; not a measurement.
{"formula": "La3Au4Zn4", "space_group": "Immm", "property": "Mössbauer parameters", "of": {"nucleus": "197Au"}, "method": {"name": "r²SCAN", "program": "dft", "known_error": "Those of linear gold(I) were 11 to 38% too small, and those of square-planar gold(III) up to 1.9 mm/s off, most of all where the measured one is near zero."}, "notes": ["Spin–orbit coupling is left out, which can move the gradients at and beside Au. In our tests it moved some heavy elements' by next to nothing, and Bi's in Bi₂Se₃ by over half.", "The line was fitted to shifts from −1.47 to +2.45 mm/s, so one outside that range may be further off."], "structure": {"cell": {"a": 4.405, "b": 7.321, "c": 14.788}, "sites": [["La", "2a", 0, 0, 0], ["La", "4j", 0.5, 0, 0.3672], ["Au", "4h", 0, 0.197, 0.5], ["Au", "4i", 0, 0, 0.2158], ["Zn", "8l", 0, 0.314, 0.3294]], "relaxed_in": "r²SCAN", "starting_structure": "a calculated one from the Alexandria database"}, "values": {"sites": {"Au1": {"isomer_shift_mm_per_s": null, "quadrupole_splitting_mm_per_s": -3.75, "Vzz_1e21_V_per_m2": -32.6, "asymmetry": 0.73, "Vzz_axis": "along c"}, "Au2": {"isomer_shift_mm_per_s": null, "quadrupole_splitting_mm_per_s": 2.86, "Vzz_1e21_V_per_m2": 26.4, "asymmetry": 0.36, "Vzz_axis": "along c"}}}, "ground_state": {"method": "r²SCAN", "program": "dft", "energy_above_hull_meV_per_atom": 4, "magnetic_order": "none"}, "notes_on_the_results": {"notes": ["The parameters are for atoms at rest. Velocities are for the γ ray of 77.3 keV. The splitting has the sign of eQVzz, for the ground level's tabulated quadrupole moment Q of +547 mb (Stone, IAEA, INDC(NDS)-0833, 2021). A site's number counts its element's sites in the structure's order.", "At Au1 the isomer shift comes out as +6.16 mm/s.", "At Au2 the isomer shift comes out as +4.94 mm/s.", "By Löwdin's projections in the DFT code, Au1's d orbitals hold 9.62 electrons, and dxy + dx²−y² − (dxz + dyz)/2 − dz² is −0.02, with z along the axis of Vzz; Au2's d orbitals hold 9.67 electrons, and dxy + dx²−y² − (dxz + dyz)/2 − dz² is +0.02, with z along the axis of Vzz. These counts move charge from anions to cations, so they compare only between sites with like neighbours, and to about 0.03 electron. A positive imbalance makes Vzz more positive, but uneven p orbitals, which aren't counted, often outweigh it.", "The isomer shift is against a source in Pt, from the density at the nucleus by a straight line that is fitted to the measured shifts of 12 sites. It misses those by nearly a fifth of their range, so the shift isn't given as a value."]}, "run_times": {"this_property": ["r²SCAN single point with electric field gradients (11 atoms, 960 k-points): 75 s on 4 vCPUs (Intel Xeon).", "r²SCAN single point with electric field gradients on a coarser k-mesh as a check (11 atoms, 432 k-points): 70 s on 4 vCPUs (Intel Xeon).", "r²SCAN single point (11 atoms, 432 k-points): 16 s on 16 vCPUs (AMD EPYC).", "Together these used 14 vCPU-minutes."]}}